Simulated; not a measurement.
{"formula": "Cr2NiB2", "space_group": "Immm", "property": "lattice thermal conductivity", "of": {"temperature_K": 300}, "method": {"name": "the phonons' Boltzmann equation with three-phonon, four-phonon and isotope scattering but none by spins, and wave-like tunnelling between branches, on forces from r²SCAN", "program": "The DFT code, phono3py 4.13 and FourPhonon 1.3, with our own scripts for the force constants", "known_error": "In our test of r²SCAN near 300 K on 44 crystals that are bonded in three dimensions, it lay typically 13% above single crystals' measured values and 50% above polycrystals', and one in ten was off by a factor of 2. None of those was a metal or a magnet, or held hydrogen."}, "notes": ["The conductivity is a mean over directions, for the perfect lattice as it is at 0 K, whether or not that survives to this temperature.", "The force constants were fitted to the forces in 138 randomly displaced supercells, without the long-range forces of Born charges, for which the crystal's gap in r²SCAN is too narrow.", "The forces are those of the antiferromagnetic state that was calculated, at 0 K. Heat that the spins carry is left out, and so is their scattering of phonons. That scattering would lower the lattice's part, above all where the spins are disordered. In our test at 300 K, MnF₂, MnO and MnTe, and NiO and Fe₂O₃ with a U, came out at 0.7 to 1.4 times their measured conductivities, but Cr₂O₃ at 3.4 times.", "The strongest bonds set the cubic forces' share, which says little of a loosely held atom.", "The carriers' medians are weighted by the heat that each mode carries, and that of the free path needn't be the product of the other two. These medians follow whichever modes still carry the heat, so more scattering can raise them.", "Branches are counted from the lowest at each wavevector.", "The phonons' mesh has 2,618 wavevectors, and a listed mode's share of the heat is that of all its equivalent wavevectors together. The modes nearest Γ also stand for the longer waves that the mesh misses, so their shares, and those of the lowest frequencies, depend on the mesh.", "The grains' walls are taken to scatter every phonon. The values by axis within one grain include tunnelling.", "The crystal is taken as perfectly ordered, and any mixing of its elements on one kind of site, as in a solid solution, would usually lower the conductivity, and greatly if their masses differ widely.", "The heat capacity and the diffusivity too are the vibrations' alone.", "Wavevectors q are in the reciprocal axes of the conventional cell.", "The remaining notes are on the crystal's structure and ground state.", "r²SCAN puts the magnetic metals Cr, Fe and Co too low in energy beside many of their compounds, so one that has been made can seem unstable, most of all where that element is among its competing phases.", "r²SCAN can choose the wrong magnetic order, or give one to a crystal that really has none."], "caution": "The crystal's structure or ground state is in some doubt; see the notes after the results.", "values": {"conductivity_W_per_m_K": 31, "conductivity_by_axis_W_per_m_K": {"a": 32, "b": 32, "c": 28}, "isotopically_pure_conductivity_W_per_m_K": 33, "conductivity_in_100_nm_grains_W_per_m_K": 18, "conductivity_by_axis_within_one_100_nm_grain_W_per_m_K": {"a": 18, "b": 19, "c": 16}, "frequency_below_which_heat_is_carried_in_100_nm_grains_cm-1": {"50%": 161, "90%": 254}, "percent_of_heat_by_the_lowest_three_branches_in_100_nm_grains": 81, "lattice_thermal_diffusivity_mm2_per_s": 9.0, "isochoric_heat_capacity_MJ_per_m3_K": 3.42, "heat_carriers": {"median_free_path_nm": 62, "median_speed_km_per_s": 4.6, "median_lifetime_ps": 12, "percent_of_heat_capacity_that_carries_half_the_heat": 1.6}, "frequency_below_which_heat_is_carried_cm-1": {"50%": 137, "90%": 235}, "percent_of_heat_by_frequency_cm-1": {"0 to 100": 31, "100 to 150": 25, "150 to 200": 26, "200 to 250": 10, "250 to 300": 5, "over 300": 1}, "percent_of_heat_by_branch": {"1": 28, "2": 25, "3": 35, "4": 4, "5": 2, "6": 3, "7 to 15": 4}, "modes_that_carry_the_most_heat": [{"branch": 3, "at": "q = (0, 1/11, 0)", "equivalent_wavevectors": 2, "frequency_cm-1": 58, "speed_km_per_s": 8.4, "lifetime_ps": 79, "percent_of_heat": 2.3}, {"branch": 3, "at": "q = (1/17, 0, 0)", "equivalent_wavevectors": 2, "frequency_cm-1": 53, "speed_km_per_s": 7.8, "lifetime_ps": 94, "percent_of_heat": 2.3}, {"branch": 3, "at": "q = (0, 0, 1/7)", "equivalent_wavevectors": 2, "frequency_cm-1": 50, "speed_km_per_s": 7.2, "lifetime_ps": 100, "percent_of_heat": 2.2}, {"branch": 3, "at": "q = (1/17, 0, 1/7)", "equivalent_wavevectors": 4, "frequency_cm-1": 82, "speed_km_per_s": 8.3, "lifetime_ps": 32, "percent_of_heat": 1.6}, {"branch": 3, "at": "q = (1/17, 1/11, 0)", "equivalent_wavevectors": 4, "frequency_cm-1": 82, "speed_km_per_s": 8.3, "lifetime_ps": 28, "percent_of_heat": 1.3}, {"branch": 3, "at": "q = (1/17, 1/11, 1/7)", "equivalent_wavevectors": 8, "frequency_cm-1": 98, "speed_km_per_s": 8.0, "lifetime_ps": 16, "percent_of_heat": 1.3}, {"branch": 1, "at": "q = (0, 1/11, 1/7)", "equivalent_wavevectors": 4, "frequency_cm-1": 50, "speed_km_per_s": 5.1, "lifetime_ps": 67, "percent_of_heat": 1.3}, {"branch": 2, "at": "q = (1/17, 1/11, 1/7)", "equivalent_wavevectors": 8, "frequency_cm-1": 63, "speed_km_per_s": 5.2, "lifetime_ps": 29, "percent_of_heat": 1.0}], "heat_capacity_weighted_anharmonic_linewidth_percent_of_frequency": 0.6, "cubic_forces_at_classical_thermal_displacements_percent_of_harmonic": 13, "four_phonon_percent_of_heat_carrying_phonons_scattering": 3, "tunnelling_percent_of_conductivity": 0}, "structure": {"cell": {"a": 2.968, "b": 4.452, "c": 6.874}, "sites": [["Cr", "4i", 0, 0, 0.2989], ["Ni", "2b", 0, 0.5, 0.5], ["B", "4g", 0, 0.3065, 0]], "relaxed_in": "r²SCAN", "starting_structure": "a guess, made by putting other elements into another crystal's structure, and relaxing or resizing it with learned potentials"}, "ground_state": {"method": "r²SCAN", "program": "dft", "energy_above_hull_meV_per_atom": 7, "magnetic_order": "antiferromagnetic"}, "notes_on_the_results": {"notes": ["The conductivity would be 3% higher without four-phonon scattering, and unchanged in the relaxation-time approximation.", "Our own correction for the longest sound waves, which phono3py's mesh samples poorly, gives 9% of the conductivity.", "By the fitted force constants, the lowest optical mode at Γ is 231 cm⁻¹, moving the atoms mostly along b, with 94% of its kinetic energy on Cr; and the lowest mode of the waves that double the cell, at q = (1/2, 1/2, 0), is 122 cm⁻¹, with 79% of its kinetic energy on Ni and 15% on B. A mode can be low because its atoms are heavy, so these shares needn't show which atom is held most loosely.", "A separate calculation of its harmonic spectrum, by frozen waves, found no imaginary mode at its own wavevectors.", "The remaining notes are on the crystal's structure and ground state.", "Calculated moments can open a gap as narrow as this crystal's in one that is really a metal, as r²SCAN's do in TaSe₂, though a real gap may also be wider."]}, "run_times": {"this_property": ["Drawing of randomly displaced supercells: 2 s on 4 vCPUs (AMD EPYC).", "r²SCAN single point, 142 runs (spin-polarised): from 10 s (20 atoms, 90 k-points) to 84 s (30 atoms, 160 k-points) on 16 vCPUs, summing to 63 min.", "phono3py and FourPhonon, phonon Boltzmann transport with three-phonon scattering and randomly sampled four-phonon processes, after a fit of force constants to given forces (5 atoms, 2,618 three-phonon q-points): 7.7 min on 16 vCPUs (AMD EPYC).", "Together these used 19 vCPU-hours."]}}